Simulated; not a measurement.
{"formula": "BaNiAs", "space_group": "P6_3/mmc", "property": "a calculation that gave no result", "of": {"calculation": "the spins' linear response", "settings": {"transition": "Curie", "functional": "r2SCAN"}}, "method": {"name": "the spins' linear response, for the crystal as relaxed in r²SCAN", "program": "dft"}, "caution": "The crystal's structure or ground state is in some doubt; see the notes after the results.", "structure": {"cell": {"a": 4.133, "c": 19.393}, "sites": [["Ba", "2a", 0, 0, 0], ["Ba", "2b", 0, 0, 0.25], ["Ni", "4f", "1/3", "2/3", 0.1244], ["As", "4f", "1/3", "2/3", 0.6253]], "relaxed_in": "r²SCAN", "starting_structure": "a calculated one from the Alexandria database"}, "ground_state": {"method": "r²SCAN", "program": "dft", "energy_above_hull_meV_per_atom": 77, "magnetic_order": "ferromagnetic"}, "notes_on_the_results": {"notes": ["The calculation in r²SCAN gave no ordering temperature. In this calculation the moments die, so there is nothing to couple.", "The remaining notes are on the crystal's structure and ground state.", "Another structure of this formula, one built by analogy with a form of BaPtAs, in space group P2_13, lies 32 meV per atom below the crystal.", "DFT often gives a metal weak moments that the real one lacks, so this one's may not be real."]}, "run_times": {"this_calculation": ["r²SCAN single point (12 atoms, 98 k-points, spin-polarised, light settings): 13 s on 4 vCPUs (Intel Xeon)."]}}